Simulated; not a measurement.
{"reaction": "[In(H₂O)₆]³⁺ + C₆H₄NO₂⁻ ⇌ [In(C₆H₄NO₂)(H₂O)₄]²⁺ + 2 H₂O", "what": "Binding of C₆H₄NO₂⁻, to give In(III) with 1 × picolinate, at a net charge of +2", "ligand": {"name": "picolinate", "as_a_neutral_molecule": "C₆H₅NO₂", "SMILES_without_its_movable_protons,_and_with_its_donors_numbered": "[n:1]1ccccc1C([O-:2])=[O:3]"}, "about": "An equilibrium in water at 25 °C and infinite dilution, of the sort that decides what wet etches, cleans and polishes dissolve and keep in solution. A complex here has one central atom, and is given in its lowest form found, with whatever number of bound waters that has. Ions and ligands are crossed to fill series, so many of these species would really precipitate, polymerise or react further, or form too slowly to be seen, and none of that is considered.", "series": ["Binding of C₆H₄NO₂⁻, to give M(III) with 1 × picolinate, at a net charge of +2", "Binding of L, with a charge of −1, to give In(III) with 1 × L, at a net charge of +2", "Binding of C₆H₄NO₂⁻, to give In(III) with n × picolinate, at a net charge of +3 − n"], "method": {"solvent": "There are two models of the water, both inside a continuum. The fuller one gives each solute 12 explicit outer waters, beyond any that are bound to its centre. The other has no outer waters. The continuum has no hydrogen bonds, and hydrates small or highly charged ions too weakly, so without outer waters a reaction that neutralises charge is often too favourable by many powers of ten.", "structures": "The learned potential OrbMol-v2, with a cheap continuum and corrections from DFT, searched the number of bound waters, the donors, the protons' places, the shape and the conformation. The lowest forms were then relaxed in B3LYP-D4 by PySCF, in C-PCM water with SMD's radii, with def2-SVP on H to F, def2-TZVP on heavier atoms (less the main groups' f functions), and diffuse functions on N, chalcogens and halogens. They were ranked by their free energy in ωB97M-V, the main method, less 8 kJ/mol for each bound water, which is our estimate of its gain from outer waters. The lowest was given outer waters, as were any close second and any likely form with one or two more bound waters, which may last only among outer ones. The lowest of those was then taken, by that method and the potential's vibrations, or by DFT's own where those were in doubt. It's used in every method. The model with no outer waters uses the form from which that cluster was begun, which needn't be its own lowest. Except under its clusters, a species is described below as it is with no outer waters.", "outer_waters": "The learned potential searched about 250 arrangements of the outer waters on that form, and B3LYP-D4 relaxed the whole of the likeliest cluster in which the solute keeps its protons and ligands. Its vibrations are from one-sided differences of DFT's forces, less the potential's estimate of their anharmonic error. A solute X has the chemical potential of X(H₂O)₁₂, less that of (H₂O)₁₂ at a twelfth of the liquid's concentration. One minimum so stands for the liquid's many arrangements. Bound waters may come off as it relaxes, which leaves more than 12 outer ones, and those further ones are subtracted at water's own chemical potential. The solute's conformation isn't searched again among the waters, so it may keep an inner hydrogen bond that they would really open. A free ligand, or an ion with only water's ligands, usually has the mean of two or three independent searches. Any CCSD(T) value with outer waters is ωB97M-V's, plus what CCSD(T) changes in the reaction without them, in which each proton is for this counted as H₃O⁺ less H₂O. There is none if a species has another form among the waters.", "free_energies": "All methods share the terms for nuclear motion: a rigid rotor with B3LYP-D4's unscaled harmonic vibrations, from differences of its forces, with Grimme's free-rotor entropy for modes under about 100 cm⁻¹. Small imaginary wavenumbers, which waters' nearly free turns often give, count as real. The terms include the spin's multiplicity and the symmetry number, which for a complex and its clusters is that of its donors on the nearest ideal polyhedron, halved if it's chiral and its ligand isn't. A linear complex has the whole molecule's, if that is larger. Other forms, conformers and orbital degeneracy aren't counted. Solutes are at 1 mol/L, and water is the pure liquid.", "energies": "Final energies are single points by PySCF, in the def2-TZVPD basis with density fitting, in SMD's continuum of water at 25 °C, with SMD18's radii for Br and I and at least 2 Å for each metal. Elements past Kr have def2's scalar-relativistic core potentials, and there is no other relativity, no spin–orbit coupling and no counterpoise correction. The second continuum is C-PCM, with 1.2 times the van der Waals radii (1.32 Å for H, and at least 2.4 Å for metals) and no surface tensions. The values in a vacuum are on the same structures. There most ions with two or more negative charges don't bind their last electrons, which only the basis holds in. CCSD(T) is a composite estimate of its basis limit in a vacuum, with ωB97M-V's solvation energy added: Hartree–Fock in quadruple zeta, MP2's correlation extrapolated from triple and quadruple zeta (both by PySCF), and Psi4's DLPNO-CCSD(T) less its local MP2 in triple zeta, with its normal cut-offs, but for a tight one on pairs and looser ones on triples. The bases are jun-cc-pV(n+d)Z for H, B to F and Al to Cl, cc-pwCVnZ for the d block, and aug-cc-pwCVnZ less its highest diffuse shell for the heavier p block, with core potentials from Cu on. The d block's outer cores and the heavier p block's d shells are correlated, and other cores are frozen. On 14 small reactions of ours, the local approximation was 0.014 eV (0.6% of their mean size) from canonical CCSD(T) on average, and at most 0.04 eV (3%), and bound every complex a little too weakly.", "water": "With outer waters, a water molecule's chemical potential is the step from (H₂O)₁₂ to (H₂O)₁₃, by the means of about 16 searches of each. Without them, it's that of one molecule in the continuum, at 55.34 mol/L.", "properties": "Charges, spins and Wiberg's bond orders are of ωB97M-V's orbitals in SMD, in intrinsic atomic orbitals that are built on the free atoms' Hartree–Fock orbitals. The frontier levels are that calculation's too, where the lowest empty one is often a diffuse state, and the dipole is about the centre of mass.", "tests": "Of 464 species that were searched again with twice the starts, 13 came out over 14 kJ/mol lower with outer waters, which is 2.5 powers of ten in a constant, and 13 as much higher. The largest fall was 25 kJ/mol. Of 925 searches of outer waters on ions that had several, 1 ended over 25 kJ/mol above their middle one, or the lower of two. Such a stray is left out, but wouldn't be noticed in a complex with a ligand, which nearly always has only one. In 189 reactions with no outer waters, ωB97M-V/def2-QZVPPD was 2.9 kJ/mol from the main method on average (4.2% of their free energies' mean size). In 189 reactions with no outer waters, ωB97M-V by Psi4 was 0.9 kJ/mol from the main method on average (1.3% of their free energies' mean size).", "runs": "The runs below include those on rival forms, whose warnings needn't apply to the forms that are used."}, "results": [{"model": "with 12 outer waters", "equation": "[In(H₂O)₆]³⁺ + C₆H₄NO₂⁻ ⇌ [In(C₆H₄NO₂)(H₂O)₄]²⁺ + 2 H₂O", "known_error": "Against 553 binding constants that were measured, or follow from measured constants, ωB97M-V's values with 12 outer waters were 2.5 powers of ten off on average (50% of their mean size), with a mean error of +1.8. The other methods' average misses were: PBE0-D3(BJ) 3.3, r²SCAN-D4 2.9, CCSD(T) 2.5 (on 131). Between like-charged cases that differ only in the ion or the ligand, the 2741 changes were off by 67% of their measured mean size, and 92% of the 1754 of a power of ten or more had the right sign. Within one oxidation state, the 2708 changes were off by 67% of their measured mean size, and 92% of the 1736 of a power of ten or more had the right sign. The check of ωB97M-V, whose marks were 2 powers of ten, 50% and 85%, was missed. For the 172 with a ligand that we class, like this one, as binding by two donors, the mean error was +2.3, with a standard deviation of 1.8. For the 51 with this case's charges, the mean error was +0.3, with a standard deviation of 2.1. For the 17 with this ion, the mean error was +0.4, with a standard deviation of 2.4. For the 3 with this ligand, the mean error was +1.9.", "scatter": "Independent searches of one solute's outer waters scatter by about 6 kJ/mol, which here is a standard deviation of about 1.4 in the value.", "log₁₀ K of binding": {"ωB97M-V": 10.1, "PBE0-D3(BJ)": 11.2, "r²SCAN-D4": 9.8, "CCSD(T)": 11.6}, "agreement": "The 4 methods agree in sign, and span 1.8, or 18% of ωB97M-V's value. They share the structures and the model of the water, whose errors aren't in that spread."}, {"model": "with no outer waters", "equation": "[In(H₂O)₆]³⁺ + C₆H₄NO₂⁻ ⇌ [In(C₆H₄NO₂)(H₂O)₄]²⁺ + 2 H₂O", "known_error": "Against 553 binding constants that were measured, or follow from measured constants, ωB97M-V's values with no outer waters were 9.3 powers of ten off on average (185% of their mean size), with a mean error of +9.3. The other methods' average misses were: PBE0-D3(BJ) 10.0, r²SCAN-D4 10.1, LC-ωPBE-D3(BJ) 10.4, CCSD(T) 9.1 (on 188). Between like-charged cases that differ only in the ion or the ligand, the 2741 changes were off by 121% of their measured mean size, and 93% of the 1754 of a power of ten or more had the right sign. Within one oxidation state, the 2708 changes were off by 120% of their measured mean size, and 93% of the 1736 of a power of ten or more had the right sign. The check of ωB97M-V, whose marks were 2 powers of ten, 50% and 85%, was missed. For the 172 with a ligand that we class, like this one, as binding by two donors, the mean error was +9.8, with a standard deviation of 4.6. For the 51 with this case's charges, the mean error was +10.5, with a standard deviation of 5.4. For the 17 with this ion, the mean error was +11.2, with a standard deviation of 5.1. For the 3 with this ligand, the mean error was +7.0.", "log₁₀ K of binding": {"ωB97M-V": 17.0, "PBE0-D3(BJ)": 18.0, "r²SCAN-D4": 17.3, "LC-ωPBE-D3(BJ)": 18.4, "CCSD(T)": 18.6}, "agreement": "The 5 methods agree in sign, and span 1.6, or 9% of ωB97M-V's value. They share the structures and the model of the water, whose errors aren't in that spread.", "in_another_continuum": {"ωB97M-V in C-PCM": 25.9}}], "free_energy's_parts_kJ_per_mol": {"ωB97M-V energy in a vacuum": -1295.0, "ωB97M-V SMD solvation": 1209.6, "B3LYP-D4 nuclear motion, with spin and symmetry": -11.8, "total with no outer waters": -97.2, "ωB97M-V change to the model with outer waters": 39.8, "total with 12 outer waters": -57.4}, "species": [{"species": "[In(H₂O)₆]³⁺", "spin": "singlet", "coordination_number": 6, "shape": "octahedral", "bonds_to_the_centre": [{"donor": "H₂O", "B3LYP-D4_lengths_Å": [2.191, 2.192, 2.193, 2.193, 2.197, 2.199], "ωB97M-V_bond_orders": [0.33, 0.33, 0.33, 0.33, 0.33, 0.33]}], "ωB97M-V_charges_e": {"In": 1.79, "H₂O, on average": 0.2}, "most_positive_proton": {"on": "O", "ωB97M-V_charge_e": 0.451, "B3LYP-D4_bond_length_Å": 0.974}, "ωB97M-V_levels_eV": {"highest filled": -13.05, "lowest empty": -0.287}, "ωB97M-V_dipole_D": 6.04, "ωB97M-V_SMD_solvation_energy_kJ_per_mol": -1974.4, "CCSD_T1_diagnostic": 0.0109, "B3LYP-D4_zero_point_energy_kJ_per_mol": 389.9, "symmetry_number": 24, "searched": {"relaxations by the learned potential": 264, "constitutions ranked by DFT": 9, "forms that DFT began to relax": 6}, "other_forms": [{"form": "[In(H₂O)₇]³⁺", "spin": "singlet", "shape": "capped trigonal prismatic", "donors": {"H₂O": 7}, "free_energy_above_it_with_no_outer_waters_kJ_per_mol": {"ωB97M-V": 15.3, "PBE0-D3(BJ)": 21.7, "r²SCAN-D4": 11.4, "LC-ωPBE-D3(BJ)": 23.9}}, {"form": "[In(H₂O)₈]³⁺", "spin": "singlet", "shape": "square antiprismatic", "donors": {"H₂O": 8}, "free_energy_above_it_with_no_outer_waters_kJ_per_mol": {"ωB97M-V": 23.5, "PBE0-D3(BJ)": 35.5, "r²SCAN-D4": 18.6, "LC-ωPBE-D3(BJ)": 40.1}}], "forms_compared_with_outer_waters": {"about": "Each is from its own search, and as DFT left it. Their free energies are by ωB97M-V and the learned potential's vibrations, and are unsure by about 10 kJ/mol. ", "forms": [{"form": "[In(H₂O)₆]³⁺", "spin": "singlet", "shape": "octahedral", "donors": {"H₂O": 6}, "free_energy_kJ_per_mol": 0}, {"form": "[In(H₂O)₈]³⁺", "spin": "singlet", "shape": "dodecahedral", "donors": {"H₂O": 8}}]}, "its_clusters_with_outer_waters": [{"hydrogen_bonds_given_to_the_outer_waters": 12, "hydrogen_bonds_taken_from_them": 3, "ωB97M-V_charge_on_them_e": 0.91, "B3LYP-D4_bonds_to_the_centre_Å": {"H₂O": [2.196, 2.199, 2.2, 2.203, 2.204, 2.215]}, "ωB97M-V_chemical_potential_less_that_with_no_outer_waters_kJ_per_mol": -68.6}, {"hydrogen_bonds_given_to_the_outer_waters": 12, "hydrogen_bonds_taken_from_them": 2, "ωB97M-V_charge_on_them_e": 0.98, "B3LYP-D4_bonds_to_the_centre_Å": {"H₂O": [2.168, 2.185, 2.198, 2.198, 2.219, 2.233]}, "ωB97M-V_chemical_potential_less_that_with_no_outer_waters_kJ_per_mol": -74.7}]}, {"species": "C₆H₄NO₂⁻", "spin": "singlet", "ωB97M-V_most_negative_donor's_charge_e": -0.77, "ωB97M-V_levels_eV": {"highest filled": -9.471, "lowest empty": 0.878}, "ωB97M-V_dipole_D": 15.02, "ωB97M-V_SMD_solvation_energy_kJ_per_mol": -305.9, "CCSD_T1_diagnostic": 0.015, "B3LYP-D4_zero_point_energy_kJ_per_mol": 238.0, "symmetry_number": 1, "searched": {"relaxations by the learned potential": 176, "constitutions ranked by DFT": 1, "forms that DFT began to relax": 3}, "its_clusters_with_outer_waters": [{"hydrogen_bonds_given_to_the_outer_waters": 0, "hydrogen_bonds_taken_from_them": 5, "ωB97M-V_charge_on_them_e": -0.36, "ωB97M-V_chemical_potential_less_that_with_no_outer_waters_kJ_per_mol": -7.6}, {"hydrogen_bonds_given_to_the_outer_waters": 0, "hydrogen_bonds_taken_from_them": 6, "ωB97M-V_charge_on_them_e": -0.41, "ωB97M-V_chemical_potential_less_that_with_no_outer_waters_kJ_per_mol": -10.1}, {"hydrogen_bonds_given_to_the_outer_waters": 0, "hydrogen_bonds_taken_from_them": 5, "ωB97M-V_charge_on_them_e": -0.38, "ωB97M-V_chemical_potential_less_that_with_no_outer_waters_kJ_per_mol": -8.5}]}, {"species": "[In(C₆H₄NO₂)(H₂O)₄]²⁺", "spin": "singlet", "coordination_number": 6, "shape": "octahedral", "opposite_each_other": ["H₂O and H₂O", "H₂O and carboxyl O of C₆H₄NO₂", "H₂O and ring N of C₆H₄NO₂"], "bonds_to_the_centre": [{"donor": "carboxyl O of C₆H₄NO₂", "B3LYP-D4_lengths_Å": [2.148], "ωB97M-V_bond_orders": [0.38]}, {"donor": "ring N of C₆H₄NO₂", "B3LYP-D4_lengths_Å": [2.213], "ωB97M-V_bond_orders": [0.38]}, {"donor": "H₂O", "B3LYP-D4_lengths_Å": [2.204, 2.21, 2.229, 2.236], "ωB97M-V_bond_orders": [0.32, 0.31, 0.3, 0.3]}], "ωB97M-V_charges_e": {"In": 1.68, "C₆H₄NO₂": -0.45, "H₂O, on average": 0.19}, "most_positive_proton": {"on": "O", "ωB97M-V_charge_e": 0.45, "B3LYP-D4_bond_length_Å": 0.974}, "ωB97M-V_levels_eV": {"highest filled": -10.305, "lowest empty": -0.141}, "ωB97M-V_dipole_D": 24.43, "ωB97M-V_SMD_solvation_energy_kJ_per_mol": -1009.1, "CCSD_T1_diagnostic": 0.0139, "B3LYP-D4_zero_point_energy_kJ_per_mol": 504.5, "symmetry_number": 1, "searched": {"relaxations by the learned potential": 220, "constitutions ranked by DFT": 31, "forms that DFT began to relax": 9}, "other_forms": [{"form": "[In(C₆H₄NO₂)(H₂O)₅]²⁺", "spin": "singlet", "shape": "capped trigonal prismatic", "donors": {"ring N of C₆H₄NO₂": 1, "carboxyl O of C₆H₄NO₂": 1, "H₂O": 5}, "free_energy_above_it_with_no_outer_waters_kJ_per_mol": {"ωB97M-V": 9.4, "PBE0-D3(BJ)": 16.3, "r²SCAN-D4": 6.7, "LC-ωPBE-D3(BJ)": 18.1}}, {"form": "[In(C₆H₅NO₂)(OH)(H₂O)₄]²⁺", "spin": "singlet", "shape": "octahedral", "donors": {"carboxyl O of C₆H₅NO₂": 1, "OH": 1, "H₂O": 4}, "the_ligands'_movable_protons_are_on": {"ring N": 1}, "free_energy_above_it_with_no_outer_waters_kJ_per_mol": {"ωB97M-V": 28.4, "PBE0-D3(BJ)": 27.3, "r²SCAN-D4": 19.0, "LC-ωPBE-D3(BJ)": 32.9}}], "B3LYP-D4_harmonic_wavenumbers_cm⁻¹": "51i 33 40 45 54 76 100 102 112 120 123 130 138 155 178 184 235 296 311 350 354 379 424 454 457 463 472 483 515 538 634 647 665 668 674 705 719 775 842 858 935 1009 1053 1054 1067 1112 1153 1188 1299 1327 1383 1469 1504 1573 1577 1582 1590 1626 1650 1682 3211 3222 3232 3240 3712 3717 3722 3723 3784 3792 3796 3797", "B3LYP-D4_atoms_Å": "In 0.000 0.000 0.000; N 1.076 1.246 -1.478; C 2.350 1.656 -1.398; C 2.913 2.450 -2.396; C 2.126 2.814 -3.490; C 0.799 2.378 -3.558; C 0.300 1.589 -2.526; C -1.134 1.079 -2.521; O -1.488 0.367 -1.504; O -1.877 1.361 -3.462; H 2.915 1.340 -0.520; H 3.951 2.772 -2.308; H 2.540 3.435 -4.287; H 0.155 2.642 -4.396; O 1.665 -0.301 1.422; O -0.570 1.758 1.247; O 0.630 -1.933 -0.930; O -1.444 -1.123 1.229; H 1.990 -1.216 1.494; H 1.498 0.005 2.331; H 0.129 2.427 1.354; H -0.887 1.551 2.143; H 0.612 -2.702 -0.334; H 1.519 -1.922 -1.327; H -2.114 -1.621 0.726; H -1.049 -1.756 1.855", "forms_compared_with_outer_waters": {"about": "Each is from its own search, and as DFT left it. Their free energies are by ωB97M-V and the learned potential's vibrations, and are unsure by about 10 kJ/mol. ", "forms": [{"form": "[In(C₆H₄NO₂)(H₂O)₄]²⁺", "spin": "singlet", "shape": "octahedral", "donors": {"ring N of C₆H₄NO₂": 1, "carboxyl O of C₆H₄NO₂": 1, "H₂O": 4}, "free_energy_kJ_per_mol": 0}, {"form": "[In(C₆H₄NO₂)(H₂O)₅]²⁺", "spin": "singlet", "shape": "capped octahedral", "donors": {"ring N of C₆H₄NO₂": 1, "carboxyl O of C₆H₄NO₂": 1, "H₂O": 5}, "free_energy_kJ_per_mol": 16}]}, "its_clusters_with_outer_waters": [{"hydrogen_bonds_given_to_the_outer_waters": 8, "hydrogen_bonds_taken_from_them": 1, "ωB97M-V_charge_on_them_e": 0.71, "B3LYP-D4_bonds_to_the_centre_Å": {"carboxyl O of C₆H₄NO₂": [2.197], "ring N of C₆H₄NO₂": [2.246], "H₂O": [2.175, 2.194, 2.195, 2.206]}, "ωB97M-V_chemical_potential_less_that_with_no_outer_waters_kJ_per_mol": -58.6}], "the_first_cluster's_B3LYP-D4_atoms_Å": "In 0.000 0.000 0.000; N 1.318 1.148 -1.410; C 2.644 1.288 -1.295; C 3.383 2.003 -2.237; C 2.713 2.580 -3.316; C 1.328 2.430 -3.423; C 0.656 1.702 -2.443; C -0.850 1.507 -2.482; O -1.359 0.804 -1.527; O -1.505 2.022 -3.391; H 3.114 0.814 -0.432; H 4.463 2.100 -2.117; H 3.264 3.146 -4.071; H 0.769 2.869 -4.248; O 1.634 -0.465 1.390; O -0.350 1.808 1.193; O 0.297 -1.866 -1.139; O -1.644 -1.058 0.954; H 2.185 -1.261 1.148; H 1.317 -0.590 2.326; H 0.482 2.356 1.302; H -0.672 1.608 2.118; H 0.329 -2.664 -0.535; H 1.177 -1.878 -1.608; H -2.334 -0.495 1.406; H -1.366 -1.757 1.610; O 2.793 -2.082 -2.108; H 3.108 -2.253 -1.192; H 3.226 -1.259 -2.380; O -1.301 1.176 3.599; H -1.296 1.958 4.194; H -2.218 1.013 3.287; O 2.997 -2.626 0.601; H 3.698 -3.002 1.155; H 2.232 -3.256 0.644; O 0.616 -3.889 0.568; H 0.395 -4.822 0.334; H 0.119 -3.662 1.387; O 1.803 2.517 4.266; H 0.939 2.833 4.613; H 1.712 1.551 4.230; O 0.556 -0.764 3.827; H 1.043 -0.729 4.664; H -0.137 -0.055 3.865; O -3.618 1.857 -0.274; H -2.844 1.494 -0.763; H -3.451 2.810 -0.215; O -0.746 -2.855 2.716; H -0.251 -2.211 3.282; H -1.376 -3.309 3.295; O 0.091 -6.471 -0.188; H -0.834 -6.633 -0.433; H 0.278 -7.129 0.501; O 1.834 3.250 1.630; H 2.616 2.867 1.203; H 1.919 3.017 2.590; O -0.733 3.360 5.169; H -0.889 3.350 6.127; H -1.019 4.240 4.875; O -3.480 0.533 2.070; H -4.337 0.126 2.268; H -3.616 1.092 1.258"}], "run_times": ["a search by a learned potential (OrbMol-v2, with a cheap continuum), with single points by B3LYP-D4 in C-PCM water in PySCF, 3 runs (3 to 25 atoms): 18 to 179 s each on 8 vCPUs (AMD EPYC, Intel Xeon).", "relaxation of the likeliest forms by B3LYP-D4 in C-PCM water, in PySCF, 2 runs (19 to 25 atoms): 99 to 591 s each on 8 vCPUs (AMD EPYC, Intel Xeon).", "a search by a learned potential (OrbMol-v2, with a cheap continuum), with single points and forces by B3LYP-D4 in C-PCM water in PySCF (25 atoms): 411 s on 8 vCPUs (AMD EPYC).", "relaxation of the likeliest forms by B3LYP-D4 in C-PCM water, in PySCF, 2 runs (3 to 13 atoms): 17 to 186 s each on 4 vCPUs (AMD EPYC).", "vibrations by B3LYP-D4 in C-PCM water, in PySCF, 2 runs (3 to 13 atoms): 5 to 374 s each on 4 vCPUs (AMD EPYC).", "def2-TZVPD single points in PySCF, in four functionals in SMD water, and in ωB97M-V also in C-PCM and a vacuum, 6 runs (3 to 25 atoms): 11 to 590 s each on 4 vCPUs (AMD EPYC, Intel Xeon).", "vibrations by B3LYP-D4 in C-PCM water, in PySCF, 6 runs (19 to 29 atoms): 238 to 1,413 s each on 16 vCPUs (AMD EPYC, Intel Xeon).", "a search of outer waters by a learned potential (OrbMol-v2, with a cheap continuum), 9 runs (49 to 65 atoms): 709 to 1,469 s each on 32 vCPUs (AMD EPYC, Intel Xeon).", "relaxation with outer waters by B3LYP-D4 in C-PCM water, in PySCF, 7 runs (49 to 61 atoms): 601 to 1,228 s each on 16 vCPUs (AMD EPYC, Intel Xeon).", "def2-TZVPD single points in PySCF, in three functionals in SMD water, 5 runs (49 to 55 atoms): 785 to 1,727 s each on 16 vCPUs (AMD EPYC, Intel Xeon).", "def2-TZVPD single points in PySCF, in three functionals in SMD water, 4 runs (61 to 65 atoms): 846 to 1,291 s each on 32 vCPUs (AMD EPYC, Intel Xeon).", "vibrations with outer waters by B3LYP-D4 in C-PCM water, in PySCF, 13 runs (49 to 62 atoms): 1,130 to 2,902 s each on 32 vCPUs (AMD EPYC, Intel Xeon).", "a search by a learned potential (OrbMol-v2, with a cheap continuum), with single points and forces by B3LYP-D4 in C-PCM water in PySCF (32 atoms): 1,149 s on 16 vCPUs (Intel Xeon).", "relaxation of the likeliest forms by B3LYP-D4 in C-PCM water, in PySCF, 2 runs (29 to 32 atoms): 301 to 1,412 s each on 16 vCPUs (AMD EPYC).", "def2-TZVPD single points in PySCF, in four functionals in SMD water, and in ωB97M-V also in C-PCM and a vacuum, 4 runs (26 to 32 atoms): 737 to 1,117 s each on 8 vCPUs (AMD EPYC).", "relaxation with outer waters by B3LYP-D4 in C-PCM water, in PySCF, 2 runs (62 to 65 atoms): 1,538 to 1,806 s each on 32 vCPUs (AMD EPYC)."]}